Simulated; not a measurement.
{"formula": "In3AlN4", "space_group": "Cm", "property": "point defect", "of": {"defect": "Al on In's site", "site": ["In", "2a", 0, 0, 0]}, "method": {"name": "r²SCAN supercell at one k-point, searched from several starting structures in PBEsol, relaxed in VASP, given its energies by single points in our DFT code, corrected for its size, and set against HSE06's band edges", "program": "VASP 6.6.1 for the supercells' structures, with our DFT code for their energies, our DFT code for the band edges and the permittivity, and pydefect 0.10.1 for the correction", "known_error": "This sort of defect wasn't checked systematically, but donors' levels deeper than 0.1 eV were 0.4 eV from measured ones on average, and anion vacancies' 0.6 eV; formation energies were 0.5 eV off for Schottky and Frenkel pairs, nearly all in halides, and a like calculation of neutral oxygen vacancies was 0.8 eV off. All those tests but the oxygen vacancies' had VASP's energies for the supercells, and not our DFT code's. The cells weren't relaxed again in our DFT code, which would usually change the energies only slightly."}, "notes": ["An electron that might trap itself beside it wasn't sought. Only the nearest neighbours are listed, so longer bonds may be left out."], "caution": "Some of these results are doubtful; see the notes after them.", "structure": {"cell": {"a": 12.596, "b": 3.421, "c": 5.952, "beta": 117.86}, "sites": [["In", "2a", 0, 0, 0], ["In", "2a", 0.2424, 0, 0.9055], ["In", "2a", 0.4867, 0, 0.4897], ["Al", "2a", 0.7442, 0, 0.4169], ["N", "2a", 0.1964, 0, 0.2227], ["N", "2a", 0.4326, 0, 0.0973], ["N", "2a", 0.6818, 0, 0.6555], ["N", "2a", 0.9157, 0, 0.5901]], "relaxed_in": "r²SCAN", "starting_structure": "an ordered model of a disordered alloy, made by putting other elements into a structure from the Materials Project or the Crystallography Open Database and relaxing it with the learned potential PET-OMat"}, "values": {"host_band_gap_eV": 1.41, "stable_charges": [0], "transition_levels": [], "formation_energy_with_fermi_level_at_valence_band_top_eV": {"0": 0.1}, "formation_energy_with_fermi_level_in_mid_gap_eV": 0.1, "growth_for_these_energies": {"chemical_potentials_from_elements_at_0_K_eV": {"Al": -3.06, "In": 0.0}, "in_equilibrium_with": ["the phases into which the crystal would decompose, in its place", "elemental In", "solid AlN from the Materials Project"]}}, "ground_state": {"method": "r²SCAN", "program": "our DFT code", "energy_above_hull_meV_per_atom": 69, "magnetic_order": "none"}, "notes_on_the_results": {"notes": ["Charges from +2 to −2 were calculated, in a supercell of 72 atoms whose images lie 10.3 Å apart. There, at one mean-value k-point, away from Γ, VASP relaxed 17 defect structures with PBEsol, and then, with r²SCAN, the best at each charge that the defect held. A relaxation stops, often at its first step in the second functional, once it is predicted to gain under 4 meV more in the first or 8 meV in the second, and that gain is counted. One that runs out of steps may have up to 50 meV left. The size correction (after Kumagai and Oba) uses a static permittivity of 11.2 to 12.2 by axis. Of three sites it is on the one that is lowest at a charge of 0, by 0.02 and 0.42 eV in PBEsol. Its other charges were started only there, and on another site its levels may differ.", "Aligned by the mean electrostatic potential, HSE06's valence-band top lies 0.52 eV below r²SCAN's, and its conduction-band bottom 0.14 eV above r²SCAN's, whose gap is 0.75 eV with the supercell's settings. Unless it is said below, a deep level stays put while those edges move, so its depth changes by that edge's shift.", "The formation energies and levels are from single points in our DFT code with r²SCAN, at the same k-point, on the structures that VASP relaxed: the perfect cell's and the defect's at charges of +2 and 0. The elements' energies are our DFT code's too, as the chemical potentials are. The structures, the spins and the orbitals that decide which states count are VASP's. So are r²SCAN's own gap and band edges above.", "The defect is neutral at every Fermi level, with no level in the gap.", "At a charge of 0, it has 4 N at 1.88 to 1.98 Å, where In had 4 N at 2.11 to 2.19 Å.", "By these energies the crystal can't form from N₂ at 1000 K and 1 bar (−1.03 eV for N), so, of the growths that its competing phases allow, the one that needs the least of that gas is taken, whether or not it is the best. These energies put the crystal 69 meV per atom above its competing phases of other formulas, so it is taken as level with them, which narrows the chemical potentials' range or fixes them.", "With the Fermi level at the valence-band top, the formation energy is 1.92 eV at a charge of +2. By these runs that charge is never stable, and in a larger cell the defect may not keep it.", "No growth is in equilibrium with so unstable a crystal. Its own atoms' chemical potentials are on average 0.07 eV higher than those that are used, and one element's may be several times that, which would shift the formation energies, but not the levels.", "The remaining notes are on the crystal's structure and ground state.", "At its size, the gap in r²SCAN is typically 20 to 40% too narrow, by our tests, and can be under half the real one."]}, "run_times": {"this_property": ["Our DFT code, r²SCAN single point, 4 runs: from 5 s (8 atoms, 80 k-points) to 25 s (72 atoms, 1 k-point, charged cell) on 4 vCPUs, summing to 74 s.", "Our DFT code, HSE06 single point (8 atoms, 135 k-points): 39 s on 16 vCPUs (AMD EPYC).", "Our DFT code, r²SCAN single point with band energies (8 atoms, 225 k-points, bands at 4 k-points): 9 s on 4 vCPUs (AMD EPYC).", "Our DFT code, r²SCAN DFPT Γ-point phonons, permittivity and Born charges with their ground state (8 atoms, 384 k-points, 384-point k-mesh for the density and further k-points of its own for the field's response): 61 s on 16 vCPUs (AMD EPYC).", "pydefect, finite-size charge corrections, 15 runs: 2 to 4 s each on 4 vCPUs (Intel Xeon), summing to 35 s.", "Its runs, timed or not, include those on the perfect crystal, and any on an element, but not those behind its hull of competing phases."]}}